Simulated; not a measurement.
{"formula": "La3SbN2", "space_group": "Pmmn", "property": "elastic stiffness", "method": {"name": "r²SCAN, from the stresses under strains of about 1% with the atoms relaxed, at 0 K", "program": "dft", "known_error": "In our tests of r²SCAN on semiconductors and insulators without moments, the bulk modulus was typically 6% from the measured one (167 crystals), and the shear modulus 4%, mostly too high (57)."}, "notes": ["The constants are the independent ones, in Voigt's notation, with x along a and y in the plane of a and b.", "The first three moduli are a polycrystal's, as Hill's means of Reuss's and Voigt's bounds, and they give the sound speeds and the Debye temperature. The hydrostatic bulk modulus is a single crystal's, in the limit of zero pressure. The minimum conductivity is Cahill's estimate of what vibrations alone would carry in the same solid fully disordered, at high temperature, and isn't the crystal's.", "An elastically stable crystal can still have unstable vibrations.", "The values leave out spin–orbit coupling."], "caution": "The crystal's structure or ground state is in some doubt; see the notes after the results.", "values": {"bulk_modulus_GPa": 69.3, "shear_modulus_GPa": 30.9, "young_modulus_GPa": 80.8, "poisson_ratio": 0.31, "elastically_stable": true, "elastic_constants_GPa": {"C11": 113, "C12": 51.4, "C13": 59.9, "C22": 140, "C23": 40.8, "C33": 81.8, "C44": 22.4, "C55": 52.6, "C66": 30.9}, "density_g_per_cm3": 6.37, "hydrostatic_bulk_modulus_GPa": 67.5, "bulk_modulus_bounds_GPa": [67.5, 71.0], "shear_modulus_bounds_GPa": [28.5, 33.4], "universal_anisotropy_index": 0.91, "bulk_over_shear_modulus": 2.24, "young_moduli_along_x_y_z_GPa": [65.5, 113, 48.5], "linear_compressibilities_along_x_y_z_per_TPa": [2.71, 3.7, 8.39], "longitudinal_sound_speed_km_per_s": 4.16, "transverse_sound_speed_km_per_s": 2.2, "mean_sound_speed_km_per_s": 2.46, "debye_temperature_K": 252, "minimum_lattice_thermal_conductivity_W_per_m_K": 0.56}, "structure": {"origin_choice": 2, "cell": {"a": 4.385, "b": 12.608, "c": 5.341}, "sites": [["La", "2a", 0.25, 0.25, 0.2226], ["La", "4e", 0.25, 0.0258, 0.7498], ["Sb", "2b", 0.25, 0.75, 0.3077], ["N", "4e", 0.25, 0.0588, 0.1826]], "relaxed_in": "r²SCAN", "starting_structure": "a calculated one from the Alexandria database"}, "ground_state": {"method": "r²SCAN", "program": "dft", "energy_above_hull_meV_per_atom": 13, "magnetic_order": "none"}, "notes_on_the_results": {"notes": ["The remaining notes are on the crystal's structure and ground state.", "In r²SCAN, a gap as narrow as this crystal's is often half the real one, or less."]}, "run_times": {"this_property": ["r²SCAN relaxation in a fixed cell for the elastic constants, 5 runs (12 atoms, 1,248 k-points): from 2.1 min (5 steps) to 6.9 min (7 steps) on 16 vCPUs, summing to 18 min.", "r²SCAN relaxation in a fixed cell for the elastic constants, 2 runs (12 atoms, 1,248 k-points, 7 steps): 56 to 64 s each on one H100 GPU.", "r²SCAN single point for the elastic constants (12 atoms, 1,248 k-points): 37 s on 16 vCPUs (Intel Xeon).", "Together these used 5.1 vCPU-hours and 2.0 min of an H100."]}}